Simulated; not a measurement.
{"formula": "Cs2ZnPH", "space_group": "P2_1/m", "property": "Bader charges", "method": {"name": "r²SCAN+rVV10, with Bader's analysis of the density", "program": "our DFT code", "known_error": "In our tests on over 100 crystals, our DFT code's and VASP's mean charges of an element differed by 0.01 e in the median, and by about 0.3 e at most, in perchlorates, where our DFT code's match a calculation with all the electrons."}, "notes": ["A Bader charge is not an oxidation state: in a salt it's usually smaller, and in an alloy it also counts how the atoms share the space.", "Our own script averages the atoms' charges, and gives any maximum of the density on a bond between two like atoms of a non-metal or metalloid to those atoms.", "The remaining notes are on the crystal's structure and ground state.", "The gap in r²SCAN+rVV10 is typically 20 to 30% too narrow, by our tests."], "values": {"mean_charges_e": {"Cs": 0.73, "Zn": 0.45, "P": -1.33, "H": -0.57}, "mean_basin_volumes_Å3": {"Cs": 38.9, "Zn": 18.4, "P": 37.5, "H": 12.6}}, "structure": {"cell": {"a": 7.448, "b": 4.078, "c": 10.261, "beta": 110.11}, "sites": [["Cs", "2e", 0.1833, 0.25, 0.4076], ["Cs", "2e", 0.2124, 0.25, 0.9441], ["Zn", "2e", 0.5342, 0.25, 0.7531], ["P", "2e", 0.624, 0.25, 0.2825], ["H", "2e", 0.776, 0.25, 0.8169]], "relaxed_in": "r²SCAN+rVV10", "starting_structure": "a calculated one from the Alexandria database"}, "ground_state": {"method": "r²SCAN+rVV10", "program": "our DFT code", "energy_above_hull_meV_per_atom": 28, "magnetic_order": "none"}, "run_times": {"this_property": ["Our DFT code, r²SCAN+rVV10 single point with Bader charges (10 atoms, 140 k-points): 11 s on 16 vCPUs (Intel Xeon)."]}}